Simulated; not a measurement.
{"formula": "SmBr3", "space_group": "Cmcm", "property": "lattice thermal conductivity", "of": {"temperature_K": 300}, "method": {"name": "the phonons' Boltzmann equation with three-phonon, four-phonon and isotope scattering, and wave-like tunnelling between branches, on forces from r²SCAN+rVV10", "program": "Our DFT code, phono3py 4.13 and FourPhonon 1.3, with our own scripts for the force constants", "known_error": "In our test of r²SCAN+rVV10 near 300 K on 14 crystals of layers or chains, and none of molecules, it was typically a factor of 1.4 from the measured value, and mostly too high."}, "notes": ["The conductivity is a mean over directions, for the perfect lattice as it is at 0 K, whether or not that survives to this temperature.", "The force constants were fitted to the forces in 140 randomly displaced supercells, with Born charges found by perturbation theory in our DFT code with r²SCAN.", "Across weak bonds the value is the least sure: in three layered crystals, other random supercells moved it by 11 to 24%, and the ratio of the best direction to the worst by up to 37%.", "The strongest bonds set the cubic forces' share, which says little of a loosely held atom.", "The carriers' medians are weighted by the heat that each mode carries, and that of the free path needn't be the product of the other two. These medians follow whichever modes still carry the heat, so more scattering can raise them.", "The carriers' speed along a direction is only its part that way, and the figures that name no direction are of the mean.", "Branches are counted from the lowest at each wavevector.", "The phonons' mesh has 1,190 wavevectors, and a listed mode's share of the heat is that of all its equivalent wavevectors together. The modes nearest Γ also stand for the longer waves that the mesh misses, so their shares, and those of the lowest frequencies, depend on the mesh.", "Tunnelling between branches is in the conductivity, and is left out of the shares of the heat and of the medians.", "The 4f levels of Sm, which scatter phonons and hold heat in a real crystal, are left out.", "An element's sites are numbered in the order in which the structure lists them.", "Wavevectors q are in the reciprocal axes of the conventional cell. After ≡ comes the shortest equivalent one.", "Our tests of these vibrations against measurement had no crystal with a partly filled 4f shell in the core.", "The remaining notes are on the crystal's structure and ground state.", "Only estimates put some other structures of this formula higher, so one may still be lower. They rest partly on a stored DFT result in VASP's r²SCAN+rVV10, shifted by a fit to the scale of our DFT code's r²SCAN+rVV10, and partly on a structure that a learned potential relaxed, and DFT didn't.", "Sm is calculated as trivalent, with its 4f electrons held in the core, so their moment and levels are left out. Its PAW file is pslibrary's, regenerated with an added f projector that was set by agreement with VASP.", "Sm's empty 4f level may really lie below the conduction band, and narrow the gap.", "The gap in r²SCAN+rVV10 is usually too narrow, unless a real 4f level lies inside it."], "values": {"conductivity_W_per_m_K": 2.1, "conductivity_by_axis_W_per_m_K": {"a": 3.3, "b": 0.64, "c": 2.2}, "isotopically_pure_conductivity_W_per_m_K": 2.1, "conductivity_in_100_nm_grains_W_per_m_K": 1.6, "conductivity_by_axis_within_one_100_nm_grain_W_per_m_K": {"a": 2.5, "b": 0.41, "c": 1.9}, "frequency_below_which_heat_is_carried_in_100_nm_grains_cm-1": {"50%": 48, "90%": 123}, "percent_of_heat_by_the_lowest_three_branches_in_100_nm_grains": 57, "lattice_thermal_diffusivity_mm2_per_s": 1.5, "isochoric_heat_capacity_MJ_per_m3_K": 1.38, "heat_carriers": {"median_free_path_nm": 14, "median_speed_km_per_s": 1.6, "median_lifetime_ps": 8.3, "percent_of_heat_capacity_that_carries_half_the_heat": 2.9}, "heat_carriers_along_the_best_direction": {"median_speed_km_per_s": 1.6, "median_lifetime_ps": 8.7, "percent_of_heat_capacity_that_carries_half_the_heat": 1.5}, "heat_carriers_along_the_worst_direction": {"median_speed_km_per_s": 1.0, "median_lifetime_ps": 28, "percent_of_heat_capacity_that_carries_half_the_heat": 0.18}, "frequency_below_which_heat_is_carried_cm-1": {"50%": 40, "90%": 111}, "percent_of_heat_by_frequency_cm-1": {"0 to 20": 21, "20 to 40": 29, "40 to 60": 20, "60 to 80": 11, "80 to 100": 7, "100 to 120": 3, "120 to 140": 3, "140 to 160": 3, "over 160": 2}, "percent_of_heat_by_branch": {"1": 21, "2": 18, "3": 27, "4": 8, "5": 7, "6": 3, "7 to 24": 18}, "modes_that_carry_the_most_heat": [{"branch": 3, "at": "q = (1/17, 0, 0)", "equivalent_wavevectors": 2, "frequency_cm-1": 18, "speed_km_per_s": 3.7, "lifetime_ps": 110, "percent_of_heat": 3.9}, {"branch": 3, "at": "q = (1/17, 1/5, 0)", "equivalent_wavevectors": 4, "frequency_cm-1": 21, "speed_km_per_s": 3.2, "lifetime_ps": 45, "percent_of_heat": 2.3}, {"branch": 3, "at": "q = (0, 1/5, 0)", "equivalent_wavevectors": 2, "frequency_cm-1": 11, "speed_km_per_s": 2.1, "lifetime_ps": 130, "percent_of_heat": 1.8}, {"branch": 3, "at": "q = (1/17, 1/5, 1/7)", "equivalent_wavevectors": 8, "frequency_cm-1": 28, "speed_km_per_s": 3.4, "lifetime_ps": 17, "percent_of_heat": 1.7}, {"branch": 2, "at": "q = (1/17, 0, 0)", "equivalent_wavevectors": 2, "frequency_cm-1": 11, "speed_km_per_s": 2.2, "lifetime_ps": 86, "percent_of_heat": 1.1}, {"branch": 3, "at": "q = (1/17, 0, 1/7)", "equivalent_wavevectors": 4, "frequency_cm-1": 26, "speed_km_per_s": 3.6, "lifetime_ps": 17, "percent_of_heat": 1.1}, {"branch": 1, "at": "q = (1/17, 1/5, 0)", "equivalent_wavevectors": 4, "frequency_cm-1": 10, "speed_km_per_s": 1.4, "lifetime_ps": 100, "percent_of_heat": 1.1}, {"branch": 2, "at": "q = (1/17, 1/5, 0)", "equivalent_wavevectors": 4, "frequency_cm-1": 12, "speed_km_per_s": 2.0, "lifetime_ps": 53, "percent_of_heat": 1.0}], "heat_capacity_weighted_anharmonic_linewidth_percent_of_frequency": 2.4, "cubic_forces_at_classical_thermal_displacements_percent_of_harmonic": 18, "four_phonon_percent_of_heat_carrying_phonons_scattering": 7, "tunnelling_percent_of_conductivity": 5}, "structure": {"cell": {"a": 4.03, "b": 12.712, "c": 9.103}, "sites": [["Sm", "4c", 0, 0.2428, 0.25], ["Br", "4c", 0, 0.582, 0.25], ["Br", "8f", 0, 0.1458, 0.5657]], "relaxed_in": "r²SCAN+rVV10", "starting_structure": "a calculated one from the Materials Project"}, "ground_state": {"method": "r²SCAN+rVV10", "program": "our DFT code", "energy_above_hull_meV_per_atom": 0, "magnetic_order_without_4f_moments": "none"}, "notes_on_the_results": {"notes": ["The conductivity would be 7% higher without four-phonon scattering, and 3% lower in the relaxation-time approximation.", "Our own correction for the longest sound waves, which phono3py's mesh samples poorly, gives 8% of the conductivity.", "The grains' walls are taken to scatter every phonon. The conductivity in grains includes 0.11 W/(m K) of tunnelling, which was calculated again with the walls' scattering added to the modes' widths. The values by axis within one grain include tunnelling.", "Tunnelling isn't calculated again for the mean values without four-phonon scattering and with one isotope of each element, but is held at 0.11 W/(m K).", "By the fitted force constants, the lowest optical mode at Γ is 55 cm⁻¹, moving the atoms mostly along b, with 59% of its kinetic energy on Sm and 41% on Br (29% on Br1 and 12% on Br2); and the lowest mode of the waves that double the cell, at the zone-boundary point q = (1, 0, 0) ≡ (0, 1, 0), is 20 cm⁻¹, moving the atoms mostly along c, with 58% of its kinetic energy on Br (38% on Br2 and 21% on Br1) and 42% on Sm. Under 40 cm⁻¹ the fit can be off by tens of cm⁻¹, and can hide a weak instability. A mode can be low because its atoms are heavy, so these shares needn't show which atom is held most loosely.", "A separate calculation of its harmonic spectrum, by frozen waves, found no imaginary mode at its own wavevectors."]}, "run_times": {"this_property": ["Drawing of randomly displaced supercells: 1 s on 4 vCPUs (Intel Xeon).", "Our DFT code, r²SCAN+rVV10 single point, 68 runs: from 5 s (40 atoms, 4 k-points) to 13 s (40 atoms, 6 k-points) on 16 vCPUs (AMD EPYC), summing to 9.6 min.", "Our DFT code, r²SCAN+rVV10 single point, 76 runs: from 10 s (24 atoms, 4 k-points) to 22 s (40 atoms, 3 k-points) on 4 vCPUs (AMD EPYC), summing to 18 min.", "Our DFT code, r²SCAN DFPT permittivity and Born charges with their ground state (8 atoms, 40 k-points, 80-point k-mesh for the field's response in a reduced basis, 192-point k-mesh for the sum of the electric susceptibility): 2.4 min on 4 vCPUs (AMD EPYC).", "phono3py and FourPhonon, phonon Boltzmann transport with three-phonon scattering and randomly sampled four-phonon processes, after a fit of force constants to given forces (8 atoms, 1,190 three-phonon q-points): 4.0 min on 16 vCPUs (Intel Xeon).", "Together these used 5.0 vCPU-hours."]}}